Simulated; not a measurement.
{"formula": "PtB", "space_group": "P-3m1", "property": "Bader charges", "method": {"name": "r²SCAN, with Bader's analysis of the density", "program": "our DFT code", "known_error": "In our tests on over 100 crystals, our DFT code's and VASP's mean charges of an element differed by 0.01 e in the median, and by about 0.3 e at most, in perchlorates, where our DFT code's match a calculation with all the electrons."}, "notes": ["A Bader charge is not an oxidation state: in a salt it's usually smaller, and in an alloy it also counts how the atoms share the space.", "Our own script averages the atoms' charges, and gives any maximum of the density on a bond between two like atoms of a non-metal or metalloid to those atoms.", "Electrons between the atoms, as in an electride, count as an atom's unless the density has a maximum there.", "The values leave out spin–orbit coupling."], "structure": {"cell": {"a": 3.089, "c": 5.619}, "sites": [["Pt", "2d", "1/3", "2/3", 0.2072], ["B", "2d", "1/3", "2/3", 0.5874]], "relaxed_in": "r²SCAN", "starting_structure": "a calculated one from the Open Quantum Materials Database"}, "values": {"mean_charges_e": {"Pt": -0.53, "B": 0.53}, "mean_basin_volumes_Å3": {"Pt": 17.4, "B": 5.8}}, "ground_state": {"method": "r²SCAN", "program": "our DFT code", "energy_above_hull_meV_per_atom": 9, "magnetic_order": "none"}, "run_times": {"this_property": ["Our DFT code, r²SCAN single point with Bader charges (4 atoms, 5,292 k-points): 18 s on 4 vCPUs (AMD EPYC)."]}}